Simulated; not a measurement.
{"formula": "Ba3Fe2O7", "space_group": "I4/mmm", "property": "plasma frequency and Fermi velocity", "method": {"name": "r²SCAN+U (U = 2.5 eV on Fe)", "program": "The DFT code and BoltzTraP2 26.3.1", "known_error": "In our tests on 28 metals, its plasma frequencies missed the measured ones by 13% in the median and were mostly too high, most of all in the magnets Fe and FeSn, at 1.7 and 2.6 times the measured."}, "notes": ["BoltzTraP2 interpolated the bands from 302 irreducible k-points. The sums over the Fermi surface are at 300 K, without spin–orbit coupling. The plasma frequency is Drude's, unscreened. All electrons are taken to have one mean free path λ, which isn't calculated. Correlations that make electrons heavier are left out.", "These figures depend on the U, and this method can leave a real Mott insulator metallic.", "These are the figures of the magnetic order that is given, and can change much with that order.", "The remaining notes are on the crystal's structure and ground state.", "r²SCAN+U can choose the wrong magnetic order, or give one to a crystal that really has none."], "caution": "The crystal's structure or ground state is in some doubt; see the notes after the results.", "structure": {"cell": {"a": 3.986, "c": 21.065}, "sites": [["Ba", "2a", 0, 0, 0], ["Ba", "4e", 0, 0, 0.1824], ["Fe", "4e", 0, 0, 0.4056], ["O", "2b", 0, 0, 0.5], ["O", "4e", 0, 0, 0.3144], ["O", "8g", 0, 0.5, 0.0944]], "relaxed_in": "r²SCAN+U (U = 2.5 eV on Fe)", "starting_structure": "a calculated one from the Alexandria database"}, "values": {"plasma_frequency_eV": 2.1, "rms_fermi_velocity_1e5_m_per_s": 3.41, "resistivity_times_mean_free_path_1e-16_ohm_m2": 52.6, "lowest_plasma_frequency_eV": 0.67, "highest_plasma_frequency_eV": 2.53, "resistivity_times_mean_free_path_along_best_axis_1e-16_ohm_m2": 38.3, "resistivity_times_mean_free_path_along_worst_axis_1e-16_ohm_m2": 208, "spin_polarisation_of_current_percent": 100}, "ground_state": {"method": "r²SCAN+U", "program": "dft", "energy_above_hull_meV_per_atom": 19, "magnetic_order": "ferromagnetic", "kind_of_order_is_decided_in_this_method": false}, "notes_on_the_results": {"notes": ["The plasma frequency is 2.53 eV in the ab plane and 0.67 along c, with a root mean square of 2.10.", "The resistivity times λ is 38.3 × 10⁻¹⁶ Ω m² in the ab plane and 208 along c, with a harmonic mean of 52.6.", "The mean plasma frequency is 2.10 eV for the majority spin and 0.00 eV for the minority spin, which add in squares. In these sums the two spins have 0.20 and 0.00 states per eV and atom. With one relaxation time, the current's spin polarisation is 100%, in favour of the majority spin.", "The remaining notes are on the crystal's structure and ground state.", "The magnetic order is undecided, since the lowest states are too close to rank with confidence.", "The Fe ions lie on a symmetry axis and, by a rough count from the net moment, may have their d level partly filled, and no run started from a Jahn–Teller distortion that alternates from ion to ion. So r²SCAN+U could have missed a gap that needs such a distortion, or an order of the orbitals or charges.", "The crystal comes out as a metal with its U, which suits insulators: a U favours moments, and an order of charges or orbitals that would open a gap can be missed."]}, "run_times": {"this_property": ["r²SCAN+U single point with band energies, 5 runs (12 atoms, 1,600 k-points, spin-polarised): from 26 s (bands at 60 k-points) to 48 s (bands at 157 k-points) on 16 vCPUs (AMD EPYC), summing to 3.4 min.", "BoltzTraP2, band interpolation and Boltzmann transport, 3 runs (12 atoms, 8 bands): from 5 s (60 irreducible k-points) to 8 s (302 irreducible k-points) on 4 vCPUs (AMD EPYC), summing to 20 s.", "Together these used 55 vCPU-minutes."]}}